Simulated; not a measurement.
{"formula": "Y2ZnGe", "space_group": "P2_1/m", "property": "magnetic ordering temperature, exchange couplings and magnons", "method": {"name": "r²SCAN linear response, with a classical Monte Carlo", "program": "The DFT code and UppASD 6.0.2"}, "notes": ["The spins are turned slightly, with all the electrons free to relax, and the energy is mapped on E = −Σ J e·e over pairs of unit vectors, so a positive J favours parallel spins.", "The Curie–Weiss temperature is much rougher than an ordering temperature, and can have the wrong sign where couplings compete.", "A coupling's neighbours are the number of such pairs that an atom of its first site has, on average.", "An element's sites are numbered as they come in the structure."], "caution": "Some of these results are doubtful; see the notes after them.", "structure": {"cell": {"a": 5.803, "b": 4.074, "c": 8.34, "beta": 108.99}, "sites": [["Y", "2e", 0.2106, 0.25, 0.4287], ["Y", "2e", 0.7117, 0.25, 0.9302], ["Zn", "2e", 0.639, 0.25, 0.286], ["Ge", "2e", 0.1389, 0.25, 0.7882]], "relaxed_in": "r²SCAN", "starting_structure": "a calculated one from the Alexandria database"}, "values": {"curie_temperature_K": null, "mean_field_temperature_K": 118, "curie_weiss_temperature_K": 118, "model_keeps_the_order": true, "magnon_bandwidth_meV": 274, "mean_spins_with_what_they_induce_μB": {"Y1": 0.34, "Y2": 0.31}, "chief_couplings": [{"pair": "Y2–Y2", "distance_Å": 3.66, "neighbours": 2, "J_meV": 2.5}, {"pair": "Y2–Y2", "distance_Å": 3.76, "neighbours": 2, "J_meV": 2.78}, {"pair": "Y1–Y1", "distance_Å": 3.66, "neighbours": 2, "J_meV": 2.45}, {"pair": "Y1–Y1", "distance_Å": 3.77, "neighbours": 2, "J_meV": 2.24}, {"pair": "Y1–Y1", "distance_Å": 4.07, "neighbours": 2, "J_meV": 3.39}, {"pair": "Y1–Y2", "distance_Å": 3.77, "neighbours": 2, "J_meV": 2.49}, {"pair": "Y1–Y2", "distance_Å": 4.25, "neighbours": 1, "J_meV": 3.61}]}, "ground_state": {"method": "r²SCAN", "program": "dft", "energy_above_hull_meV_per_atom": 49, "magnetic_order": "ferromagnetic", "kind_of_order_is_decided_in_this_method": false}, "notes_on_the_results": {"notes": ["No d or f shell in it has a moment of over 0.25 μB, so the model takes the atoms with the largest moments for its spins. Such moments needn't act as rigid spins, so its temperatures may be far off.", "In this calculation it is a metal.", "All of one atom's couplings add up to: Y1 +30.9, Y2 +30.0 meV. The model fades them out between 12 and 24 Å, and each sum is of the faded ones, though the chief couplings are given whole. Couplings that aren't listed change these sums markedly.", "This order isn't quite stable in the model, but cooling it in UppASD finds nothing that is lower by a thousandth of its energy. But the DFT code, with all the couplings that its k-mesh gives and none faded out, warned that the order is unstable. So it is doubtful that the order holds, though the model keeps it.", "In a classical Monte Carlo (UppASD) it orders at 91 K, against 118 K in mean field. In two directions or three the order has next to no stiffness against a slow twist, since its couplings are weak there, or cancel. The Monte Carlo's figure then rests on what little holds the order together, and on the shape of the sample that was simulated, so it isn't given as a value. Whether and where the real crystal orders would also depend on quantum fluctuations and on the anisotropy, which is left out.", "The magnons are from linear spin-wave theory without anisotropy, and some spins twist almost freely, at least in one direction, so no stiffness is given for the long waves. The higher magnons would be broadened by the electrons' spin flips. The model holds these small moments at a fixed size, so its magnons may be far off.", "The response is on a k-mesh of 490 points, with a smearing of 0.1 eV.", "A metal's distant couplings converge slowly. In our test on 142 metals of up to 16 atoms, by the force theorem, a k-mesh 1.5 times as fine, with the couplings faded out by 36 Å, changed the mean-field temperature by a median 1%. It changed those stiffnesses and magnon speeds that we would give as values by a median 3%, and one in ten by over 14%, and it reversed the order's stability against small turns in 9 of the metals.", "The remaining notes are on the crystal's structure and ground state.", "DFT often gives a metal weak moments that the real one lacks, so this one's may not be real."]}, "run_times": {"this_property": ["r²SCAN single point (8 atoms, 96 k-points, spin-polarised, light settings): 8 s on 4 vCPUs (AMD EPYC).", "r²SCAN single point with exchange couplings (8 atoms, 490 k-points, spin-polarised): 27 min on 16 vCPUs (Intel Xeon).", "UppASD, classical Heisenberg Monte Carlo temperature scan with the model's ground state and spin waves (4 spins and 2,500 couplings per cell, supercells of some thousands of spins): 7.2 min on 4 vCPUs (AMD EPYC).", "Together these used 7.7 vCPU-hours."]}}